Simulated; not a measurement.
{"formula": "Hf6ZnAl2", "space_group": "P-62m", "property": "optical response and colour of a metal", "method": {"name": "r²SCAN", "program": "dft", "known_error": "In our tests on 21 metals, its reflectance near 633 nm missed the measured one by 4 percentage points in the median, but by 19 to 28 in copper, TiN and AuAl₂, and in an earlier test by 38 in VN."}, "notes": ["The spectrum is that of independent particles, without local fields or spin–orbit coupling. The free electrons' damping isn't calculated, but taken as 0.1 eV. The transitions between bands are smeared by 0.1 eV, and their lifetimes, which would smooth peaks and dips, are left out.", "A reflectance is a flat surface's at normal incidence, and the colour is that of its mirror reflection in daylight. They and ε are means over polarisations. The film is free-standing and has that mean ε, and the sunlight is AM1.5G. The sphere is far smaller than the wavelength, and a value for a range is a mean over photon energy.", "The lowest plasmon is taken as the first energy at which ε₁ rises through zero with an ε₂ under 2, or under 5 if that zero is sharp. The strongest peak of energy loss can lie far higher. Over 8 eV ε₁ often grazes zero, so the plasmon can be many eV wide, and another zero could have counted. Its energy hasn't been tested against measurement."], "caution": "Some of these results are doubtful; see the notes after them.", "values": {"unscreened_plasma_energy_of_free_electrons_eV": 3.99, "least_unscreened_plasma_energy_over_polarisations_eV": 1.72, "polarisation_of_plasmon_and_onset": "along c", "lowest_plasmon_eV": 15.99, "interband_onset_eV": null, "reflectance_percent": {"450 nm": 50, "550 nm": 58, "633 nm": 58, "650 nm": 59}, "permittivity_at_633_nm": {"ε1": -0.04, "ε2": 25}, "interband_ε2": {"0.5 eV": 36, "0.75 eV": 21, "1 eV": 19, "1.25 eV": 20, "1.5 eV": 21, "2 eV": 23, "3 eV": 11, "5 eV": 8.1}, "plasmonic_quality_−ε1/ε2_at_633_nm": 0.0, "colour_CIELAB": {"L*": 80, "a*": -3, "b*": 6, "C*": 7}, "sunlight_absorbed_by_an_opaque_piece_percent": 43, "daylight_through_a_10_nm_film_percent": 21, "width_of_hyperbolic_range_eV": 0.0, "absorption_of_a_small_sphere_in_water_um2_per_um3": {"400 to 700 nm": 17, "700 to 1350 nm": 5.0}, "mean_interband_ε2_from_800_to_2500_nm": 21}, "structure": {"cell": {"a": 7.844, "c": 3.377}, "sites": [["Hf", "3f", 0.3941, 0, 0], ["Hf", "3g", 0.7308, 0, 0.5], ["Zn", "1a", 0, 0, 0], ["Al", "2d", "1/3", "2/3", 0.5]], "relaxed_in": "r²SCAN", "starting_structure": "a calculated one from the Alexandria database"}, "ground_state": {"method": "r²SCAN", "program": "dft", "energy_above_hull_meV_per_atom": 36, "magnetic_order": "none"}, "notes_on_the_results": {"notes": ["The free electrons' plasma energy is 3.99 eV (1.7 across c and 6.5 along c). The plasmon is given for light polarised along c, where the crystal conducts best. That polarisation's ε₁ first rises through zero at 1.48 eV, but with an ε₂ of 14 that is too damped to count as a plasmon. The lowest zero that is sharp, or has little loss, is the plasmon at 15.99 eV. By axis, the lowest plasmons are: 7.40 eV (a zero at 0.23 eV is too damped) across c and none under 8 eV (a zero at 1.48 eV is too damped) along c.", "Up to 8 eV, the mean ε₂ of the transitions between bands has a local peak of 28 at 1.8 eV. For light polarised along c, the ε₂ of the transitions between bands is already over 1 at 0.3 eV, the lowest energy that is looked at, so no onset is given. A clear window, in which it stays under 1 just above the plasmon, is looked for only where the plasmon lies under 5 eV.", "At 633 nm, by axis, ε is 3.0 + 29i across c and −6.0 + 16i along c.", "The absorption of a small sphere of it in water has no strong, clear peak between 0.5 and 5 eV, but rises to 54 μm² per μm³ by 5 eV. The sphere's plasmon needs ε₁ near −3.5 and a small ε₂.", "From 4.69 eV to 6.11 eV, ε₁ is negative for one polarisation and positive for another, and that is the widest of several such stretches. But to count as hyperbolic it has to be larger in size than ε₂ in both, and no such range is 0.05 eV wide. Within that stretch it comes nearest at 5.72 eV, where ε is −2.0 + 7.3i across c and 1.4 + 7.1i along c.", "Its free electrons move almost only along one direction. Such a metal often opens a gap by a Peierls distortion, which needs a larger cell or less symmetry than the relaxation allows."]}, "run_times": {"this_property": ["r²SCAN single point with independent-particle optics (9 atoms, 468 k-points, 172 bands, k·p interpolation between the k-points): 3.0 min on 4 vCPUs (Intel Xeon)."]}}